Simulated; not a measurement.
{"formula": "Ba2MnSe2F2", "space_group": "P-4m2", "property": "magnetic ordering temperature, exchange couplings and magnons", "method": {"name": "r²SCAN linear response, with a classical Monte Carlo", "program": "The DFT code and UppASD 6.0.2", "known_error": "On insulators it came within a fifth of the measured ordering temperature for 10 of 16 in our first test, but within a quarter for only 3 of 11 in a second, where it gave 0.5 to 5 times the measured one."}, "notes": ["The spins are turned slightly, with all the electrons free to relax, and the energy is mapped on E = −Σ J e·e over pairs of unit vectors, so a positive J favours parallel spins.", "The magnons are from linear spin-wave theory without anisotropy.", "The response is on a k-mesh of 75 points, with 152 empty bands and a smearing of 0.05 eV.", "The Curie–Weiss temperature is much rougher than an ordering temperature, and can have the wrong sign where couplings compete.", "A coupling's neighbours are the number of such pairs that an atom of its first site has, on average.", "With the same couplings, quantum spins S would have mean-field and Curie–Weiss temperatures (S + 1)/S times as large as these classical ones.", "For Cr, Mn, Fe and Ni, r²SCAN's couplings are about 1.1 to 1.7 times too strong (judging by Alaei et al., arXiv:2504.15764). Classical spins order too low, which partly hides that in the temperature.", "The remaining notes are on the crystal's structure and ground state.", "r²SCAN can choose the wrong magnetic order, or give one to a crystal that really has none."], "caution": "Some of these results are doubtful; see the notes after them.", "structure": {"cell": {"a": 4.242, "c": 9.375}, "sites": [["Ba", "2g", 0, 0.5, 0.3337], ["Mn", "1a", 0, 0, 0], ["Se", "2g", 0, 0.5, 0.8447], ["F", "1c", 0.5, 0.5, 0.5], ["F", "1d", 0, 0, 0.5]], "relaxed_in": "r²SCAN", "starting_structure": "a calculated one from the Open Quantum Materials Database"}, "values": {"neel_temperature_K": 124, "mean_field_temperature_K": 303, "curie_weiss_temperature_K": -300, "model_keeps_the_order": true, "magnon_bandwidth_meV": 33, "fastest_magnon_speed_km_per_s": 15, "slowest_magnon_speed_km_per_s": 0.54, "mean_spins_with_what_they_induce_μB": {"Mn": 4.88}, "chief_couplings": [{"pair": "Mn–Mn", "distance_Å": 4.24, "neighbours": 4, "spins": "opposed", "J_meV": -19.5}, {"pair": "Mn–Mn", "distance_Å": 6.0, "neighbours": 4, "spins": "parallel", "J_meV": 0.32}, {"pair": "Mn–Mn", "distance_Å": 8.48, "neighbours": 4, "spins": "parallel", "J_meV": -0.25}]}, "ground_state": {"method": "r²SCAN", "program": "dft", "energy_above_hull_meV_per_atom": 7, "magnetic_order": "antiferromagnetic"}, "notes_on_the_results": {"notes": ["In this calculation it is an insulator.", "All of one atom's couplings add up to: Mn +78.3 meV. In such a sum each counts as positive where it favours this order. The model fades them out between 7 and 14 Å, and each sum is of the faded ones, though the chief couplings are given whole. In the model, parallel spins lie 78 meV per spin above this order, with the structure held.", "In the model this order is stable against every small turn, so no spiral, canting or other order lies lower.", "In one direction its order has next to no stiffness, since its layers or chains are hardly coupled or since couplings cancel, and a lone layer or chain of such spins never quite orders. So the Monte Carlo's figure is only an estimate: the temperature at which the order spreads across the finite sample that was simulated, or across one of its layers. Whether and where the real crystal orders would depend on its anisotropy and on quantum fluctuations, which are left out.", "The remaining notes are on the crystal's structure and ground state.", "Without a U, the gap in r²SCAN of a compound with moments on an open d shell can be several times too narrow."]}, "run_times": {"this_property": ["r²SCAN single point (14 atoms, 75 k-points, spin-polarised, light settings): 16 s on 4 vCPUs (AMD EPYC).", "r²SCAN single point with exchange couplings (14 atoms, 75 k-points, spin-polarised): 2.0 min on 16 vCPUs (AMD EPYC).", "UppASD, classical Heisenberg Monte Carlo temperature scan with the model's ground state and spin waves (2 spins and 78 couplings per cell, supercells of some thousands of spins): 60 s on 16 vCPUs (AMD EPYC).", "Together these used 49 vCPU-minutes."]}}